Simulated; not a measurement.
{"formula": "KNaNdTaO5", "space_group": "P4/nmm", "property": "phonon spectrum", "method": {"name": "harmonic phonons by finite displacements in r²SCAN", "program": "Our DFT code for the forces and phonopy 4.13 for the interpolation, with our own scripts for the force constants and sums", "known_error": "In our tests of r²SCAN on insulators without moments, the highest optical frequency at Γ, without any longitudinal shift, was typically 1.3% from the measured one (91 crystals) and the entropy at 298 K 1.2% (62), with nine in ten within about 6 and 4%, but one soft polar mode was 30% too low."}, "notes": ["The force constants are from frozen waves at 8 distinct wavevectors, on a superlattice that is at least 16 Å across.", "The LO–TO splitting is from Born charges and ε∞ found by perturbation theory in our DFT code with r²SCAN.", "The optical frequencies at Γ are without the shift of the longitudinal modes.", "The sums over the modes are given whether or not the crystal survives to each temperature, and leave out anharmonicity and thermal expansion.", "The sums also lack the part of the 4f electrons that are held in the core.", "An instability between the calculated wavevectors could be missed, as could a weak one to a uniform strain.", "The Debye temperature is that of a Debye spectrum with the same mean frequency, and can lie far from the usual one, which rests on the sound waves.", "The dispersion's lines are in the reciprocal axes of the conventional cell, and run from Γ up to the wave that doubles the primitive cell. A point with * is interpolated, which is least sure for the lowest branches, and can make a real mode imaginary. At ζ = 0 the longitudinal modes have their shift for that direction.", "Our tests of these vibrations against measurement had no crystal with a partly filled 4f shell in the core.", "The values leave out spin–orbit coupling.", "The remaining notes are on the crystal's structure and ground state.", "Nd is calculated as trivalent, with its 4f electrons held in the core, so their moment and levels are left out. Its PAW file is pslibrary's, regenerated with an added f projector that was set by agreement with VASP.", "The gap in r²SCAN is usually too narrow, but the 4f levels that are left out, above all Pr's and Tb's, can really lie inside a wide gap, and make the real one narrower still.", "The ground state's values with spin–orbit coupling are our DFT code's without it, plus the changes that VASP finds in r²SCAN, since our DFT code can't add it with our PAW files that hold 4f electrons in the core."], "values": {"has_imaginary_modes": false, "highest_frequency_cm-1": 851, "optical_frequencies_at_gamma_cm-1": [68, 78, 83, 83, 103, 103, 119, 122, 122, 145, 145, 148, 148, 148, 152, 163, 177, 177, 187, 193, 193, 236, 242, 242, 242, 247, 263, 263, 269, 291, 291, 342, 342, 351, 351, 382, 382, 384, 433, 485, 528, 554, 563, 585, 585, 593, 593, 722, 739, 819, 823], "highest_longitudinal_frequency_at_gamma_cm-1": 851, "frequencies_at_zone_boundary_cm-1": {"M": [32, 32, 85, 85, 103, 103, 104, 104, 113, 113, 123, 123, 131, 131, 134, 134, 167, 167, 174, 174, 204, 204, 239, 239, 241, 241, 266, 266, 273, 273, 277, 277, 280, 280, 363, 363, 385, 385, 387, 387, 471, 471, 478, 478, 570, 570, 621, 621, 622, 622, 706, 706, 817, 817], "Z": [38, 38, 64, 64, 70, 76, 101, 104, 104, 115, 115, 115, 145, 145, 147, 148, 148, 152, 164, 164, 166, 191, 208, 208, 242, 246, 247, 248, 248, 252, 252, 268, 306, 306, 339, 339, 347, 347, 381, 381, 439, 440, 486, 528, 553, 563, 585, 585, 593, 593, 741, 757, 821, 850], "A": [56, 56, 61, 61, 104, 104, 104, 104, 113, 113, 118, 118, 129, 129, 136, 136, 159, 159, 176, 176, 221, 221, 231, 231, 240, 240, 246, 246, 273, 273, 288, 288, 307, 307, 361, 361, 367, 367, 399, 399, 471, 471, 476, 476, 571, 571, 619, 619, 619, 619, 706, 706, 819, 819], "R": [58, 58, 68, 68, 82, 82, 97, 97, 112, 112, 118, 118, 143, 143, 147, 147, 168, 168, 175, 175, 206, 206, 212, 212, 237, 237, 247, 247, 250, 250, 266, 266, 329, 329, 345, 345, 355, 355, 385, 385, 443, 443, 516, 516, 549, 549, 580, 580, 644, 644, 724, 724, 823, 823], "X": [62, 62, 63, 63, 71, 71, 110, 110, 117, 117, 124, 124, 139, 139, 145, 145, 166, 166, 181, 181, 207, 207, 215, 215, 242, 242, 247, 247, 253, 253, 257, 257, 316, 316, 334, 334, 355, 355, 395, 395, 443, 443, 516, 516, 549, 549, 580, 580, 662, 662, 718, 718, 819, 819]}, "dispersion_cm-1": {"(ζ, 0, 0)": {"ζ = 0": [0, 0, 0, 68, 78, 83, 83, 103, 103, 119, 122, 122, 145, 147, 148, 148, 152, 163, 165, 177, 183, 187, 193, 193, 236, 242, 242, 247, 247, 263, 263, 269, 291, 293, 342, 351, 351, 382, 382, 384, 433, 456, 485, 529, 554, 563, 585, 593, 593, 680, 722, 739, 819, 823], "ζ = 1/4*": [35, 35, 66, 67, 74, 80, 102, 105, 107, 112, 122, 122, 135, 144, 147, 152, 166, 174, 176, 178, 191, 197, 200, 205, 236, 236, 242, 244, 251, 259, 265, 265, 301, 308, 342, 346, 348, 369, 371, 418, 420, 455, 494, 534, 540, 567, 576, 589, 622, 679, 720, 729, 819, 822], "ζ = 1/2": [62, 62, 63, 63, 71, 71, 110, 110, 117, 117, 124, 124, 139, 139, 145, 145, 166, 166, 181, 181, 207, 207, 215, 215, 242, 242, 247, 247, 253, 253, 257, 257, 316, 316, 334, 334, 355, 355, 395, 395, 443, 443, 516, 516, 549, 549, 580, 580, 662, 662, 718, 718, 819, 819]}, "(ζ, ζ, 0)": {"ζ = 0": [0, 0, 0, 68, 78, 83, 83, 103, 103, 119, 122, 122, 145, 147, 148, 148, 152, 163, 165, 177, 183, 187, 193, 193, 236, 242, 242, 247, 247, 263, 263, 269, 291, 293, 342, 351, 351, 382, 382, 384, 433, 456, 485, 529, 554, 563, 585, 593, 593, 680, 722, 739, 819, 823], "ζ = 1/4": [45, 58, 60, 70, 91, 95, 101, 101, 105, 111, 116, 125, 131, 140, 142, 151, 161, 173, 176, 190, 197, 213, 215, 222, 226, 238, 242, 248, 259, 259, 264, 274, 285, 312, 329, 356, 362, 371, 402, 413, 413, 470, 480, 525, 543, 576, 578, 610, 615, 667, 716, 722, 818, 820], "ζ = 1/2": [32, 32, 85, 85, 103, 103, 104, 104, 113, 113, 123, 123, 131, 131, 134, 134, 167, 167, 174, 174, 204, 204, 239, 239, 241, 241, 266, 266, 273, 273, 277, 277, 280, 280, 363, 363, 385, 385, 387, 387, 471, 471, 478, 478, 570, 570, 621, 621, 622, 622, 706, 706, 817, 817]}, "(0, 0, ζ)": {"ζ = 0": [0, 0, 0, 68, 83, 83, 103, 103, 115, 119, 122, 122, 145, 145, 147, 148, 148, 152, 163, 177, 177, 193, 193, 195, 236, 242, 242, 247, 253, 263, 263, 269, 291, 291, 342, 342, 351, 351, 382, 382, 433, 444, 485, 529, 554, 563, 585, 585, 593, 593, 739, 762, 819, 851], "ζ = 1/4*": [23, 23, 44, 72, 75, 75, 104, 104, 110, 117, 118, 118, 145, 145, 148, 148, 148, 152, 165, 168, 168, 192, 203, 203, 239, 244, 244, 247, 250, 258, 258, 269, 298, 298, 341, 341, 349, 349, 381, 381, 435, 443, 486, 528, 554, 563, 585, 585, 593, 593, 740, 760, 820, 850], "ζ = 1/2": [38, 38, 64, 64, 70, 76, 101, 104, 104, 115, 115, 115, 145, 145, 147, 148, 148, 152, 164, 164, 166, 191, 208, 208, 242, 246, 247, 248, 248, 252, 252, 268, 306, 306, 339, 339, 347, 347, 381, 381, 439, 440, 486, 528, 553, 563, 585, 585, 593, 593, 741, 757, 821, 850]}}, "density_of_states": {"bin_width_cm-1": 50, "percent_of_modes": [2, 10, 17, 9, 13, 8, 6, 7, 3, 3, 3, 6, 4, 1, 4, 0, 4]}, "mean_frequency_cm-1": 307, "mean_frequency_by_element_cm-1": {"K": 105, "Na": 233, "Nd": 136, "Ta": 191, "O": 419}, "debye_temperature_of_the_mean_frequency_K": 588, "widest_gap_cm-1": 55, "branch_groups": [{"branches": 50, "range_cm-1": [0, 680], "kinetic_energy_percent": {"O": 52, "K": 12, "Na": 12, "Nd": 12, "Ta": 12}}, {"branches": 2, "range_cm-1": [706, 762], "kinetic_energy_percent": {"O": 93}}, {"branches": 2, "range_cm-1": [817, 851], "kinetic_energy_percent": {"O": 96}}], "zero_point_energy_meV_per_atom": 57.0, "vibrational_free_energy_meV_per_atom": {"50 K": 57, "100 K": 54, "200 K": 42, "298 K": 21, "600 K": -81, "1000 K": -273}, "vibrational_entropy_J_per_K_mol_atoms": {"50 K": 2.3, "100 K": 7.3, "200 K": 16.8, "298 K": 24.2, "600 K": 39.6, "1000 K": 51.9}, "isochoric_heat_capacity_J_per_K_mol_atoms": {"50 K": 4.5, "100 K": 10.3, "200 K": 17.0, "298 K": 20.2, "600 K": 23.5, "1000 K": 24.4}, "isochoric_specific_heat_at_298_K_J_per_g_K": 0.389, "mean_on_site_force_constant_N_per_m": {"K": 30, "Na": 77, "Nd": 195, "Ta": 692, "O": 204}, "rms_displacement_along_one_axis_at_298_K_Å": {"K": 0.159, "Na": 0.093, "Nd": 0.074, "Ta": 0.068, "O": 0.098}, "rms_displacement_along_one_axis_at_0_K_Å": {"K": 0.069, "Na": 0.058, "Nd": 0.033, "Ta": 0.029, "O": 0.059}, "rms_displacement_by_axis_at_298_K_Å": {"K": {"c": 0.208, "perpendicular to c": 0.127}, "Na": {"c": 0.093, "perpendicular to c": 0.094}, "Nd": {"c": 0.084, "perpendicular to c": 0.069}, "Ta": {"c": 0.066, "perpendicular to c": 0.069}, "O": {"c": 0.11, "perpendicular to c": 0.091}}}, "structure": {"origin_choice": 2, "cell": {"a": 5.742, "c": 8.246}, "sites": [["K", "2a", 0.75, 0.25, 0], ["Na", "2c", 0.25, 0.25, 0.2409], ["Nd", "2b", 0.75, 0.25, 0.5], ["Ta", "2c", 0.25, 0.25, 0.7431], ["O", "2c", 0.25, 0.25, 0.9664], ["O", "8j", 0.0201, 0.0201, 0.6726]], "relaxed_in": "r²SCAN", "starting_structure": "a calculated one from the Materials Project"}, "ground_state": {"method": "r²SCAN", "program": "our DFT code", "energy_above_hull_meV_per_atom": 0, "magnetic_order_without_4f_moments": "none"}, "notes_on_the_results": {"notes": ["The zone's boundary is listed only where a wave doubles the cell. The softest mode there has 57% of its kinetic energy on K, 20% on O and 13% on Ta. K moves furthest."]}, "run_times": {"this_property": ["Our DFT code, r²SCAN single point, 15 runs (18 atoms, 32 k-points): 16 to 26 s each on 4 vCPUs (AMD EPYC), summing to 5.3 min.", "Our DFT code, r²SCAN single point, 49 runs: from 13 s (36 atoms, 16 k-points) to 49 s (72 atoms, 8 k-points) on 16 vCPUs (AMD EPYC), summing to 18 min.", "Our DFT code, r²SCAN DFPT permittivity and Born charges with their ground state (18 atoms, 36 k-points): 67 s on 16 vCPUs (AMD EPYC).", "phonopy, phonon spectrum and thermal properties from given force constants (18 atoms): 3 s on 4 vCPUs (AMD EPYC).", "phonopy, phonon density of states from given force constants (18 atoms): 2 s on 4 vCPUs (AMD EPYC).", "phonopy, phonon dispersion from given force constants (18 atoms): 2 s on 4 vCPUs (AMD EPYC).", "Together these used 5.5 vCPU-hours."]}}